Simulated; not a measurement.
{"material": "amorphous SiO₂/largely crystalline HfO₂ with an oxide layer of 75% Sn and 25% Mo", "family": "dipole layers between amorphous silica and largely crystalline hafnia", "design": {"dopant": "Sn", "codopant": "Mo", "share": 25}, "added_cations_1e14_per_cm2": {"Mo": 1.81, "Sn": 5.44}, "method": "Learned potentials made this structure. NEP89 quenched the two films, and PET-MAD relaxed them, and then, with every mass set to 25 u, melted the middle of the stack at 5000 K, held it at 3200 K for 4.5 ps, cooled it to 1400 K in 9 ps and then to 100 K, and relaxed it. r²SCAN at 500 eV (PAW, Γ point, dipole correction) then relaxed it for up to 12 steps, towards 0.12 eV/Å. Atoms tagged 0 stayed where the potentials put them, and those tagged 2 moved as one body. The undoped stacks' and crystalline oxides' values were calculated beforehand in the DFT code, with the same PAW files. A threshold shift is the vacuum step of a blank, which is the same stack with a layer of HfO₂, less this stack's.", "check_against_measurements": "This method missed its check: for six elements, differences between mean shifts were 0.32 V off, where 0.25 was allowed and predicting no change gives 0.44. That supports a large change's direction, and not its size. The other quantities are unchecked. No measured shift was compared for Mo. No measured shift was compared for Sn.", "limits": "There is no silicon channel, gate metal or fixed charge, and the layer was put at the interface by hand. The potentials have no explicit long-range electrostatics. PET-MAD's energies favour large dipoles more than r²SCAN's do, so it probably exaggerates differences between layers. The slab's free faces can set its gap. The melt's height is fixed by an assumed volume for each oxide, which the added thickness mostly repeats.", "note": "This is one small glass. Its step scatters from glass to glass by 0.6 to 1.2 V, depending on the layer, so only the mean of many is a prediction. A state's shares are as the DFT code divides it among the atoms, and another division would give other shares.", "zero_of_the_shifts": "The blank only adds HfO₂ to HfO₂, which should shift nothing, yet its vacuum step lies 0.26 ± 0.05 V from that of the stack with no layer, for an unknown cause. So the zero of these shifts is unsure by about that much, and those from the blank were mostly more negative than the measured ones. This layer's mean shift is negative from the blank and positive from the stack with no layer, so the calculation doesn't show which way it moves a threshold.", "threshold_shift_of_all_cells_V": {"mean": -0.128, "standard_error": 0.074, "cells": 120, "mean_from_the_stack_with_no_layer": 0.146}, "r2SCAN": {"vacuum_step_hafnia_less_silica_eV": -1.452, "slab_gap_eV": 2.326, "highest_filled_state_shares": {"O": 0.95, "Si": 0.0, "Hf": 0.05, "Sn": 0.0, "Mo": 0.0}, "lowest_empty_state_shares": {"O": 0.4, "Si": 0.0, "Hf": 0.01, "Sn": 0.02, "Mo": 0.57}, "threshold_shift_V": 0.656, "largest_force_left_eV_per_angstrom": 0.086, "dopants": {"Mo": {"effective_coordination_number": 3.8, "oxygen_bond_angstrom": 1.79, "share_of_its_oxygens_on_Si": 0.14, "share_of_its_oxygens_on_Hf": 0.14}, "Sn": {"effective_coordination_number": 4.81, "oxygen_bond_angstrom": 2.025, "share_of_its_oxygens_on_Si": 0.14, "share_of_its_oxygens_on_Hf": 0.59}}, "Si_O_Si_bridges": 46, "oxygens_on_one_Si": 4, "O_O_bonds": 0}, "structure_from_the_learned_potentials": {"cell_angstrom": [10.5, 10.5, 30.0], "elements": "O Si O O Si O O O Si O O O Si Si O O Si O O Si Si Si O O O O O O O Si Si O O Si O Si Si O Si O O O O O O O Si O O Si O Si O Si O Si O O O Si O O O Si O O Si Si O O O O O O Hf O O Hf O Hf O Hf O O Hf O O O O O O Hf O O Hf Hf O O Hf O Hf O O O O O O Hf Hf Hf O Hf O Hf Hf O Hf O O O O Hf O O O Hf Hf O O Hf O O O Hf O O Hf O O O Hf O O O Sn O Sn O O Sn O O O Mo O Mo Sn O O O O O O O O Sn O Sn O O", "tags": "11101001111001111000000001101101110011010000100011111010011010010000101122212222121121212211212111112211211111222112112211221221122212111222122111111111111111111111111111", "positions_angstrom": [[0.489, 8.699, 12.485], [9.688, 9.633, 12.112], [5.975, 6.16, 9.293], [5.727, 4.44, 7.478], [4.238, 8.386, 11.771], [9.86, 3.636, 6.078], [4.069, 10.345, 7.817], [7.535, 7.923, 10.565], [0.579, 1.73, 11.992], [6.837, 3.734, 9.779], [3.525, 5.575, 17.376], [3.89, 1.062, 5.474], [5.192, 7.603, 6.262], [6.219, 1.865, 12.73], [1.05, 4.78, 10.258], [0.688, 6.047, 12.502], [1.648, 6.046, 9.415], [2.062, 2.992, 5.827], [9.553, 6.292, 6.236], [6.739, 4.906, 8.635], [4.602, 10.347, 6.271], [10.162, 10.208, 6.704], [0.714, 2.523, 8.014], [4.682, 3.587, 5.39], [3.867, 2.398, 7.733], [8.291, 9.133, 12.759], [3.69, 9.888, 11.929], [0.279, 1.008, 5.907], [8.712, 1.984, 9.305], [8.516, 8.679, 9.534], [3.622, 2.554, 6.113], [3.238, 5.755, 9.264], [2.093, 1.386, 12.45], [7.276, 7.974, 12.172], [6.201, 0.14, 6.439], [4.479, 6.776, 9.106], [1.354, 7.441, 11.988], [0.617, 1.532, 10.396], [4.22, 1.172, 8.759], [3.326, 1.164, 10.079], [7.399, 4.626, 5.502], [4.439, 8.884, 5.564], [8.222, 4.952, 7.949], [5.248, 6.187, 5.467], [5.836, 1.398, 9.161], [1.017, 6.368, 7.943], [5.783, 4.693, 5.885], [9.318, 7.638, 8.572], [2.601, 4.298, 12.464], [1.119, 4.579, 11.897], [5.704, 8.369, 12.458], [3.452, 0.962, 11.69], [10.033, 0.65, 12.596], [8.778, 4.847, 6.402], [7.124, 1.527, 11.408], [7.301, 9.563, 6.942], [8.658, 9.953, 6.163], [0.2, 3.287, 12.296], [4.428, 2.312, 15.547], [10.303, 7.266, 7.327], [6.785, 3.206, 13.34], [10.142, 0.188, 8.258], [4.367, 7.405, 7.632], [7.152, 2.126, 9.864], [7.586, 9.566, 8.544], [0.325, 8.695, 6.674], [10.347, 1.604, 9.025], [0.586, 2.57, 6.399], [7.71, 6.6, 12.843], [6.732, 8.081, 6.539], [9.503, 9.55, 10.494], [4.333, 7.944, 10.226], [8.73, 9.498, 22.596], [5.23, 6.775, 22.795], [1.731, 8.249, 24.181], [10.285, 8.014, 20.912], [3.472, 1.853, 24.604], [10.477, 0.413, 23.074], [5.224, 4.246, 22.598], [10.477, 5.662, 23.081], [3.862, 0.559, 17.478], [5.232, 8.248, 24.185], [7.082, 8.055, 20.905], [6.946, 2.866, 20.406], [6.978, 0.411, 23.082], [3.269, 8.283, 20.508], [6.976, 1.851, 24.61], [8.835, 1.574, 15.962], [10.48, 9.544, 24.548], [1.728, 6.774, 22.793], [8.657, 5.339, 19.142], [8.652, 3.857, 20.503], [1.727, 1.525, 22.789], [3.455, 2.973, 20.782], [8.724, 2.998, 24.186], [1.452, 9.127, 20.495], [8.607, 8.448, 16.015], [3.447, 5.493, 20.887], [3.458, 1.654, 19.184], [5.351, 5.425, 19.125], [1.725, 2.997, 24.182], [6.984, 9.544, 24.558], [1.653, 5.9, 19.011], [8.993, 2.608, 18.58], [3.48, 7.105, 24.604], [5.379, 7.977, 19.052], [10.477, 2.849, 20.633], [5.285, 3.921, 20.506], [0.174, 1.397, 19.198], [3.704, 6.742, 19.17], [10.477, 1.85, 24.606], [3.478, 5.662, 23.08], [8.729, 6.775, 22.794], [1.798, 6.642, 16.731], [1.744, 4.168, 20.429], [8.727, 1.528, 22.792], [10.248, 6.64, 19.355], [3.064, 8.038, 17.598], [3.482, 9.547, 24.556], [10.482, 7.102, 24.609], [6.783, 6.181, 17.274], [8.616, 9.355, 20.439], [5.236, 9.496, 22.6], [5.228, 1.524, 22.796], [6.959, 5.353, 21.023], [8.731, 8.248, 24.182], [6.977, 5.66, 23.083], [0.019, 5.346, 20.958], [1.097, 8.519, 16.007], [3.477, 0.411, 23.079], [6.968, 4.293, 24.559], [1.734, 9.496, 22.595], [3.831, 10.045, 15.231], [5.224, 2.999, 24.184], [6.986, 0.052, 20.862], [10.34, 0.139, 20.87], [5.342, 9.313, 20.573], [8.719, 4.248, 22.601], [6.982, 7.101, 24.61], [1.725, 4.246, 22.599], [7.007, 6.678, 19.406], [10.47, 4.293, 24.555], [3.473, 4.296, 24.556], [4.787, 3.084, 18.494], [9.949, 9.276, 17.181], [0.699, 0.405, 17.13], [6.733, 5.113, 13.718], [4.119, 0.396, 20.661], [8.243, 5.084, 15.002], [2.431, 9.811, 16.859], [0.671, 8.466, 18.645], [1.891, 0.252, 19.397], [2.239, 6.024, 14.954], [5.093, 0.766, 15.623], [2.981, 7.48, 12.482], [7.869, 1.886, 17.29], [3.601, 5.442, 13.724], [5.155, 5.644, 12.595], [4.662, 1.865, 12.254], [5.138, 4.986, 15.121], [8.599, 7.924, 18.836], [10.288, 6.275, 17.143], [6.43, 0.639, 16.972], [8.981, 0.058, 18.541], [1.415, 7.37, 10.36], [8.48, 6.494, 16.281], [1.741, 2.779, 18.836], [5.288, 4.633, 17.13], [6.125, 0.792, 14.053], [6.952, 3.326, 16.857]]}, "structure_after_r2SCAN": {"cell_angstrom": [10.5, 10.5, 30.0], "elements": "O Si O O Si O O O Si O O O Si Si O O Si O O Si Si Si O O O O O O O Si Si O O Si O Si Si O Si O O O O O O O Si O O Si O Si O Si O Si O O O Si O O O Si O O Si Si O O O O O O Hf O O Hf O Hf O Hf O O Hf O O O O O O Hf O O Hf Hf O O Hf O Hf O O O O O O Hf Hf Hf O Hf O Hf Hf O Hf O O O O Hf O O O Hf Hf O O Hf O O O Hf O O Hf O O O Hf O O O Sn O Sn O O Sn O O O Mo O Mo Sn O O O O O O O O Sn O Sn O O", "tags": "11101001111001111000000001101101110011010000100011111010011010010000101122212222121121212211212111112211211111222112112211221221122212111222122111111111111111111111111111", "positions_angstrom": [[0.499, 8.675, 12.481], [9.724, 9.644, 12.099], [5.979, 6.162, 9.29], [5.727, 4.44, 7.478], [4.261, 8.416, 11.74], [9.86, 3.636, 6.078], [4.069, 10.345, 7.817], [7.568, 7.915, 10.591], [0.628, 1.737, 11.993], [6.844, 3.724, 9.768], [3.749, 5.571, 17.143], [3.89, 1.062, 5.474], [5.192, 7.603, 6.262], [6.319, 1.822, 12.639], [1.015, 4.791, 10.218], [0.752, 6.027, 12.49], [1.646, 6.056, 9.406], [2.062, 2.992, 5.827], [9.553, 6.292, 6.236], [6.739, 4.906, 8.635], [4.602, 10.347, 6.271], [10.162, 10.208, 6.704], [0.714, 2.523, 8.014], [4.682, 3.587, 5.39], [3.867, 2.398, 7.733], [8.296, 9.227, 12.738], [3.725, 9.912, 11.901], [0.279, 1.008, 5.907], [8.72, 1.999, 9.248], [8.525, 8.681, 9.534], [3.622, 2.554, 6.113], [3.239, 5.762, 9.28], [2.146, 1.407, 12.45], [7.296, 8.046, 12.191], [6.201, 0.14, 6.439], [4.479, 6.776, 9.106], [1.389, 7.434, 11.979], [0.618, 1.539, 10.398], [4.22, 1.172, 8.759], [3.344, 1.197, 10.085], [7.399, 4.626, 5.502], [4.439, 8.884, 5.564], [8.222, 4.952, 7.949], [5.248, 6.187, 5.467], [5.84, 1.395, 9.116], [1.017, 6.368, 7.943], [5.783, 4.693, 5.885], [9.318, 7.638, 8.572], [2.692, 4.283, 12.275], [1.167, 4.572, 11.843], [5.71, 8.371, 12.46], [3.503, 0.99, 11.687], [10.102, 0.644, 12.602], [8.778, 4.847, 6.402], [7.166, 1.444, 11.306], [7.301, 9.563, 6.942], [8.658, 9.953, 6.163], [0.262, 3.294, 12.302], [4.675, 2.342, 15.443], [10.303, 7.266, 7.327], [6.954, 3.156, 13.2], [10.142, 0.188, 8.258], [4.367, 7.405, 7.632], [7.163, 2.114, 9.799], [7.586, 9.566, 8.544], [0.325, 8.695, 6.674], [10.347, 1.604, 9.025], [0.586, 2.57, 6.399], [7.766, 6.743, 12.983], [6.732, 8.081, 6.539], [9.53, 9.545, 10.485], [4.362, 7.968, 10.203], [8.955, 9.628, 22.303], [5.456, 6.905, 22.503], [1.957, 8.379, 23.888], [10.508, 8.125, 20.621], [3.698, 1.984, 24.312], [10.703, 0.543, 22.782], [5.449, 4.376, 22.306], [10.703, 5.792, 22.789], [4.107, 0.498, 17.325], [5.458, 8.379, 23.893], [7.308, 8.163, 20.598], [7.185, 2.972, 20.174], [7.204, 0.541, 22.79], [3.478, 8.36, 20.196], [7.202, 1.981, 24.317], [9.064, 1.62, 15.713], [10.706, 9.674, 24.256], [1.954, 6.905, 22.5], [8.892, 5.442, 18.863], [8.886, 3.969, 20.233], [1.952, 1.655, 22.496], [3.672, 3.061, 20.527], [8.95, 3.128, 23.893], [1.684, 9.232, 20.226], [8.86, 8.461, 15.7], [3.688, 5.584, 20.594], [3.664, 1.726, 18.949], [5.609, 5.492, 18.828], [1.95, 3.127, 23.89], [7.209, 9.675, 24.266], [1.87, 5.972, 18.723], [9.224, 2.713, 18.311], [3.705, 7.235, 24.312], [5.602, 8.055, 18.77], [10.715, 2.956, 20.356], [5.515, 4.015, 20.244], [0.393, 1.506, 18.906], [3.948, 6.812, 18.881], [10.702, 1.98, 24.313], [3.704, 5.792, 22.787], [8.955, 6.906, 22.502], [2.014, 6.626, 16.471], [1.969, 4.258, 20.148], [8.953, 1.658, 22.5], [10.481, 6.734, 19.075], [3.318, 8.031, 17.278], [3.708, 9.677, 24.264], [10.707, 7.233, 24.317], [7.03, 6.227, 16.964], [8.834, 9.465, 20.15], [5.461, 9.626, 22.307], [5.454, 1.654, 22.503], [7.18, 5.476, 20.726], [8.957, 8.379, 23.89], [7.203, 5.79, 22.791], [0.246, 5.456, 20.673], [1.321, 8.508, 15.736], [3.703, 0.541, 22.786], [7.193, 4.423, 24.267], [1.96, 9.626, 22.303], [3.992, 10.095, 15.036], [5.45, 3.129, 23.892], [7.192, 0.161, 20.541], [10.536, 0.256, 20.568], [5.562, 9.417, 20.285], [8.944, 4.378, 22.309], [7.208, 7.231, 24.318], [1.95, 4.376, 22.306], [7.243, 6.779, 19.09], [10.696, 4.423, 24.263], [3.699, 4.426, 24.264], [5.018, 3.124, 18.267], [10.172, 9.305, 16.892], [0.938, 0.431, 16.834], [6.901, 5.057, 13.559], [4.279, 0.468, 20.453], [8.469, 4.972, 14.795], [2.639, 9.804, 16.614], [0.932, 8.558, 18.36], [2.089, 0.356, 19.136], [2.429, 5.89, 14.745], [5.287, 0.772, 15.503], [3.031, 7.48, 12.446], [8.117, 1.897, 17.06], [3.783, 5.383, 13.484], [5.336, 5.534, 12.357], [4.735, 1.868, 12.25], [5.323, 4.983, 14.907], [8.849, 8.044, 18.531], [10.498, 6.319, 16.872], [6.659, 0.639, 16.793], [9.191, 0.167, 18.208], [1.427, 7.378, 10.354], [8.722, 6.503, 15.936], [1.973, 2.866, 18.56], [5.519, 4.648, 16.896], [6.306, 0.749, 13.932], [7.15, 3.317, 16.646]]}, "run_times": ["melt and quench of 2 cells with the learned potential PET-MAD, 64 runs (170 atoms): 3,435 to 5,877 s each on 4 vCPUs (AMD EPYC, Intel Xeon).", "r²SCAN relaxation, 128 runs (170 atoms): 149 to 1,060 s each on 16 vCPUs (AMD EPYC, Intel Xeon).", "HSE06 single point, 3 runs (170 atoms): 478 to 799 s each on 16 vCPUs (AMD EPYC, Intel Xeon)."]}